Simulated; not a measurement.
{"formula": "Mg3CdS4", "space_group": "P-43m", "property": "infrared spectrum", "method": {"name": "r²SCAN, from the harmonic vibrations at Γ and the Born charges", "program": "dft", "known_error": "In our tests of r²SCAN on 200 measured infrared and Raman lines of 41 crystals, half of the frequencies were within 1.6% and nine in ten within 7%, soft ones worst, but no intensity was compared with a measurement."}, "notes": ["By symmetry, the optical modes are A1 + E, seen in Raman spectra alone; 4T2, seen in both Raman and infrared spectra; and 2T1, seen in neither.", "Only a few kinds of bond are examined in naming a mode's motion, so it may also stretch others.", "The lines are at their harmonic, transverse frequencies. Stability away from Γ wasn't calculated. Intensities are areas, averaged over directions and for a mole of the formula as it's written. A relative one has the largest as 100, and is null where symmetry forbids the line. Only the main shares of the kinetic energy are given.", "The remaining notes are on the crystal's structure and ground state.", "The gap in r²SCAN is typically 20 to 30% too narrow, by our tests."], "values": {"infrared_active_lines": 4, "strongest_line_cm-1": 332, "its_intensity_km_per_mol": 1330, "total_intensity_km_per_mol": 2825, "highest_polar_longitudinal_frequency_cm-1": 412, "lines": [{"frequency_cm-1": 83, "symmetry": "T2", "relative_intensity": 0, "raman_active": true, "kinetic_energy": "Cd 45%, S 31%, Mg 24%"}, {"frequency_cm-1": 129, "symmetry": "T1", "relative_intensity": null, "raman_active": false, "kinetic_energy": "Mg 51%, S 49%"}, {"frequency_cm-1": 247, "symmetry": "T2", "relative_intensity": 34, "raman_active": true, "kinetic_energy": "S 70%, Cd 19%", "motion": "stretches Cd–S"}, {"frequency_cm-1": 288, "symmetry": "E", "relative_intensity": null, "raman_active": true, "kinetic_energy": "S 100%"}, {"frequency_cm-1": 292, "symmetry": "A1", "relative_intensity": null, "raman_active": true, "kinetic_energy": "S 100%", "motion": "stretches Cd–S"}, {"frequency_cm-1": 327, "symmetry": "T1", "relative_intensity": null, "raman_active": false, "kinetic_energy": "S 51%, Mg 49%", "motion": "stretches Mg–S"}, {"frequency_cm-1": 332, "symmetry": "T2", "relative_intensity": 100, "raman_active": true, "kinetic_energy": "Mg 83%, S 17%", "motion": "stretches Mg–S"}, {"frequency_cm-1": 340, "symmetry": "T2", "relative_intensity": 78, "raman_active": true, "kinetic_energy": "Mg 59%, S 41%", "motion": "stretches Mg–S"}]}, "structure": {"cell": {"a": 5.714}, "sites": [["Mg", "3c", 0, 0.5, 0.5], ["Cd", "1a", 0, 0, 0], ["S", "4e", 0.2567, 0.2567, 0.2567]], "relaxed_in": "r²SCAN", "starting_structure": "a calculated one, made by putting other elements into a structure from the Materials Project or the Crystallography Open Database and relaxing it with the learned potential PET-OMat"}, "ground_state": {"method": "r²SCAN", "program": "dft", "energy_above_hull_meV_per_atom": 24, "magnetic_order": "none"}, "notes_on_the_results": {"notes": ["The Born charges, as means over directions and each element's atoms, are 1.92 for Mg, 2.04 for Cd and −1.95 for S. A flat surface's strongest phonon polariton, at which the permittivity is −1, lies at 397 cm⁻¹."]}, "run_times": {"this_property": ["r²SCAN DFPT Γ-point phonons, permittivity and Born charges with their ground state (8 atoms, 54 k-points, further k-points of its own for the field's response): 73 s on 4 vCPUs (AMD EPYC)."]}}